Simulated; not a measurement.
{"formula": "BaVF5", "space_group": "C2/c", "property": "magnetic ground state among collinear orders", "method": {"name": "r²SCAN+U (U = 1 eV on V)", "program": "dft", "known_error": "On oxides and halides with a U in our tests, it told rightly whether a magnet has a net moment or is an antiferromagnet in 158 of 184, missed measured ordered moments by 0.3 μB on average, and gave an order to 10 of 11 that really have none. Its competing phases and elements may have used one too. Put on one zero, their energies agreed within 0.13 meV per atom in nine of ten, but about one magnetic run in fifty ended in another state."}, "notes": ["The moments are spins alone, and a site's is that within a sphere whose radius is about 0.4 of its atom's shortest bond.", "In our tests on five chlorides and bromides, the gap in r²SCAN with a U was up to 1.5 eV too narrow. We have tested no fluoride, whose gap may be several eV too narrow."], "caution": "Some of these results are doubtful; see the notes after them.", "values": {"magnetic_order": "antiferromagnetic", "kind_of_order_is_decided_in_this_method": true, "net_moment_μB_per_formula_unit": 0.0, "site_moments_μB": {"V": [1.51, -1.51]}, "list_of_orders": [{"order": "the ground state's order (spins opposed in all of the V–V pairs at 4.05 Å, half at 6.01 Å and none at 7.04 Å)", "energy_meV_per_magnetic_atom": -4.0}, {"order": "spins opposed in all of the V–V pairs at 4.05 Å, half at 6.01 Å and all at 7.04 Å", "energy_meV_per_magnetic_atom": -4.0}, {"order": "spins opposed in half of the V–V pairs at 4.05 Å, 1/4 at 6.01 Å and none at 7.04 Å", "energy_meV_per_magnetic_atom": -2.0}, {"order": "spins opposed in half of the V–V pairs at 4.05 Å, 3/4 at 6.01 Å and none at 7.04 Å", "energy_meV_per_magnetic_atom": -1.9}, {"order": "parallel spins", "energy_meV_per_magnetic_atom": 0}]}, "structure": {"cell": {"a": 9.72, "b": 7.038, "c": 8.095, "beta": 114.36}, "sites": [["Ba", "4e", 0, 0.449, 0.25], ["V", "4a", 0, 0, 0], ["F", "4e", 0, 0.06, 0.25], ["F", "8f", 0.0132, 0.2714, 0.9709], ["F", "8f", 0.2124, 0.0193, 0.6071]], "relaxed_in": "r²SCAN+U (U = 1 eV on V)", "starting_structure": "a calculated one from the Alexandria database"}, "ground_state": {"method": "r²SCAN+U", "program": "dft", "energy_above_hull_meV_per_atom": 62}, "notes_on_the_results": {"notes": ["By their coarse meshes of k-points, the list's energies can be several meV off.", "The crystal lies 62 meV per atom above another structure of this formula, one built by analogy with a form of BaMnF₅, in space group P2_12_12_1.", "Spins are opposed in all of the V–V pairs at 4.05 Å. The spins form alternating (001) layers, 3.7 Å apart. The pairs that F bridges at over 140° are V–F–V at 4.05 Å (156°), all opposed.", "This is the lowest state found from nine collinear starts. The list's distances and energies, per V, are from rougher runs with fewer k-points, on the structure relaxed from parallel spins. With the full k-points, and relaxed only where that promised a gain, this state lies 4.0 meV per V below parallel spins. Relaxing this order promised next to no gain, so its structure is the one to which the parallel start relaxed. The list leaves out further states, from +0.1 up.", "The electrons with a U may settle in several states, and this is the lowest that a search found in this cell."]}}